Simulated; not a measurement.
{"material": "amorphous SiO₂/largely crystalline HfO₂ with an oxide layer of 50% Eu and 50% Nb", "family": "dipole layers between amorphous silica and largely crystalline hafnia", "design": {"dopant": "Eu", "codopant": "Nb", "share": 50}, "added_cations_1e14_per_cm2": {"Eu": 3.63, "Nb": 3.63}, "method": "Learned potentials made this structure. NEP89 quenched the two films, and PET-MAD relaxed them, and then, with every mass set to 25 u, melted the middle of the stack at 5000 K, held it at 3200 K for 4.5 ps, cooled it to 1400 K in 9 ps and then to 100 K, and relaxed it. r²SCAN in VASP at 420 eV (PAW, Γ point, dipole correction) then relaxed it for up to 12 steps, towards 0.12 eV/Å. Atoms tagged 0 stayed where the potentials put them, and those tagged 2 moved as one body. A threshold shift is the vacuum step of a blank, which is the same stack with a layer of HfO₂, less this stack's. The learned potential is poor for open 4f shells, so it melted Y in place of Eu, and only the DFT relaxation tells the two apart. There Eu is trivalent, with its 4f electrons held in the core, so their levels are left out of the gap. Our DFT code has no PAW file of Eu, Gd or Yb with 4f in the core, so VASP calculated these cells. The undoped ones are our DFT code's.", "check_against_measurements": "This method missed its check: for six elements, differences between mean shifts were 0.32 V off, where 0.25 was allowed and predicting no change gives 0.44. That supports a large change's direction, and not its size. The other quantities are unchecked. No measured shift was compared for Eu. No measured shift was compared for Nb.", "limits": "There is no silicon channel, gate metal or fixed charge, and the layer was put at the interface by hand. The potentials have no explicit long-range electrostatics. PET-MAD's energies favour large dipoles more than r²SCAN's do, so it probably exaggerates differences between layers. The slab's free faces can set its gap. The melt's height is fixed by an assumed volume for each oxide, which the added thickness mostly repeats.", "note": "This is one small glass. Its step scatters from glass to glass by 0.6 to 1.2 V, depending on the layer, so only the mean of many is a prediction. A state's shares are of its weight inside VASP's PAW spheres, and another division would give other shares.", "zero_of_the_shifts": "The blank only adds HfO₂ to HfO₂, which should shift nothing, yet its vacuum step lies 0.26 ± 0.05 V from that of the stack with no layer, for an unknown cause. So the zero of these shifts is unsure by about that much, and those from the blank were mostly more negative than the measured ones. This layer's mean shift is negative from the blank and positive from the stack with no layer, so the calculation doesn't show which way it moves a threshold.", "threshold_shift_of_all_cells_V": {"mean": -0.213, "standard_error": 0.067, "cells": 127, "mean_from_the_stack_with_no_layer": 0.052}, "r2SCAN": {"vacuum_step_hafnia_less_silica_eV": -0.541, "slab_gap_eV": 2.838, "highest_filled_state_shares": {"Si": 0.0, "O": 0.94, "Hf": 0.06, "Nb": 0.0, "Eu": 0.0}, "lowest_empty_state_shares": {"Si": 0.01, "O": 0.16, "Hf": 0.03, "Nb": 0.78, "Eu": 0.01}, "threshold_shift_V": -0.855, "largest_force_left_eV_per_angstrom": 0.461, "dopants": {"Eu": {"effective_coordination_number": 5.03, "oxygen_bond_angstrom": 2.27, "share_of_its_oxygens_on_Si": 0.5, "share_of_its_oxygens_on_Hf": 0.65}, "Nb": {"effective_coordination_number": 4.86, "oxygen_bond_angstrom": 1.958, "share_of_its_oxygens_on_Si": 0.43, "share_of_its_oxygens_on_Hf": 0.52}}, "Si_O_Si_bridges": 39, "oxygens_on_one_Si": 18, "O_O_bonds": 0}, "structure_from_the_learned_potentials": {"cell_angstrom": [10.5, 10.5, 30.0], "elements": "Si O O Si O O O O O O O O O O Si O O O O Si O Si O Si O O O Si O O Si O Si Si O O O O O Si O O Si Si Si Si Si O O O O O O Si Si O O O Si Si Si Si O O O O O O Si Si O O O O Hf O O Hf Hf O O Hf O O O O O Hf Hf O O Hf Hf O O Hf O O O O O Hf O O O Hf Hf Hf O O Hf O O O Hf O O O O O O O O Hf O Hf Hf Hf Hf O O O O O O O O Hf Hf Hf Hf O O O O O Nb O Eu O O Nb O O O O O Nb Eu O O O O Nb Eu Eu O O", "tags": "100111110011010010000000101011011001100100010100000110010011110011111001221221222221111112221121211121212221121212221122112211212111221212221111111111111111111111111111", "positions_angstrom": [[5.402, 5.014, 10.137], [6.033, 1.217, 6.521], [3.886, 8.082, 8.837], [2.922, 3.224, 11.272], [2.163, 0.376, 13.923], [3.299, 2.538, 12.674], [9.964, 0.536, 10.163], [6.721, 4.102, 10.479], [4.447, 2.524, 8.248], [1.002, 2.716, 5.485], [2.511, 5.34, 15.735], [7.966, 2.149, 11.707], [8.086, 0.843, 8.207], [1.515, 7.803, 9.989], [3.244, 1.565, 8.778], [6.092, 9.52, 8.054], [1.438, 3.885, 11.51], [9.304, 9.105, 8.256], [6.905, 5.936, 6.25], [1.547, 9.244, 6.088], [5.449, 5.414, 8.5], [9.769, 4.477, 8.717], [0.288, 3.91, 7.617], [2.596, 6.413, 6.211], [7.847, 9.903, 10.437], [10.462, 9.365, 5.809], [1.027, 9.053, 12.208], [6.982, 0.121, 7.224], [3.031, 5.554, 13.028], [4.032, 4.23, 10.599], [2.14, 1.703, 6.099], [8.198, 9.676, 12.953], [3.203, 6.724, 16.154], [4.805, 9.402, 9.024], [7.857, 9.764, 6.155], [8.97, 3.297, 9.474], [0.661, 6.3, 12.146], [8.753, 5.523, 8.027], [1.642, 5.239, 5.613], [3.553, 1.129, 13.47], [5.622, 3.816, 6.349], [9.032, 7.354, 6.192], [8.516, 5.862, 6.463], [6.153, 4.52, 15.514], [4.952, 2.414, 6.697], [0.873, 10.065, 13.449], [9.152, 8.893, 6.621], [4.192, 6.049, 6.192], [2.104, 0.169, 5.547], [2.278, 7.878, 5.506], [9.487, 4.816, 5.602], [2.753, 1.989, 10.23], [4.213, 6.573, 17.4], [5.515, 5.344, 6.864], [2.284, 7.912, 8.589], [5.282, 9.268, 10.565], [2.138, 6.531, 7.766], [2.01, 1.713, 7.735], [8.854, 10.312, 9.208], [0.554, 7.806, 11.285], [0.232, 4.935, 11.314], [8.166, 3.534, 10.868], [3.814, 0.082, 8.615], [1.738, 9.137, 7.692], [0.154, 5.32, 9.764], [7.615, 4.023, 14.946], [5.594, 6.228, 11.237], [4.227, 0.08, 12.428], [4.592, 9.068, 12.051], [0.465, 4.179, 6.027], [3.65, 2.209, 5.75], [8.0, 1.17, 15.144], [7.272, 10.127, 24.449], [2.024, 3.116, 24.466], [8.528, 6.046, 15.197], [2.024, 10.12, 24.454], [4.467, 6.613, 24.515], [0.187, 8.255, 16.473], [5.896, 3.116, 22.975], [9.711, 3.12, 24.512], [7.271, 3.123, 24.442], [0.651, 10.121, 22.983], [9.713, 6.623, 24.506], [9.69, 10.112, 16.674], [9.52, 7.871, 10.936], [8.571, 3.159, 19.959], [2.124, 7.885, 16.43], [1.308, 5.388, 14.184], [7.412, 4.89, 20.42], [2.024, 6.623, 24.465], [4.467, 3.111, 24.51], [0.653, 3.122, 22.992], [1.957, 4.994, 20.36], [4.246, 7.281, 14.981], [10.036, 4.871, 22.697], [8.42, 9.748, 15.001], [2.06, 8.368, 22.503], [8.805, 0.206, 19.81], [6.011, 10.424, 20.744], [3.981, 1.63, 19.496], [7.308, 8.37, 22.498], [4.803, 6.44, 19.363], [10.035, 8.372, 22.691], [6.074, 6.408, 20.898], [2.063, 4.873, 22.51], [8.566, 8.371, 24.08], [3.316, 1.363, 24.088], [5.159, 3.203, 18.792], [9.344, 4.678, 16.75], [7.31, 4.878, 22.494], [2.192, 1.291, 20.362], [4.467, 10.113, 24.513], [8.883, 5.583, 19.314], [9.713, 10.121, 24.506], [8.563, 1.371, 24.077], [7.307, 1.372, 22.491], [8.056, 6.693, 13.469], [3.02, 6.901, 20.07], [10.035, 1.374, 22.693], [4.78, 1.364, 22.691], [1.378, 1.219, 18.627], [6.648, 5.968, 16.156], [4.785, 4.867, 22.7], [3.316, 8.363, 24.088], [6.094, 3.162, 20.73], [1.563, 8.358, 20.254], [8.563, 4.871, 24.08], [7.428, 1.417, 20.348], [5.898, 10.117, 22.98], [1.277, 3.092, 20.846], [6.545, 9.578, 15.439], [0.488, 8.732, 18.515], [2.06, 1.376, 22.503], [4.784, 8.365, 22.697], [0.95, 4.636, 18.674], [7.273, 6.622, 24.459], [9.615, 2.239, 17.669], [0.654, 6.622, 22.988], [5.902, 6.617, 22.985], [3.319, 4.864, 24.093], [10.181, 0.31, 18.46], [3.212, 9.689, 19.917], [0.873, 10.195, 20.853], [0.708, 6.603, 20.869], [4.456, 1.428, 14.716], [9.222, 4.446, 11.739], [8.873, 0.51, 11.779], [6.35, 1.467, 18.548], [5.861, 8.008, 16.639], [0.124, 9.242, 14.62], [0.228, 3.846, 14.226], [9.707, 4.084, 18.475], [10.316, 0.76, 12.991], [8.558, 7.878, 16.165], [4.781, 10.161, 17.327], [0.053, 6.581, 15.184], [5.32, 4.963, 14.178], [4.574, 6.467, 13.138], [9.369, 2.778, 15.504], [5.563, 8.31, 18.899], [6.202, 4.947, 18.796], [5.532, 3.451, 16.621], [5.731, 8.299, 12.94], [4.876, 10.159, 19.188], [7.524, 7.789, 11.717], [5.939, 1.125, 16.109], [3.737, 4.484, 19.52], [3.47, 7.922, 12.189]]}, "structure_after_r2SCAN": {"cell_angstrom": [10.5, 10.5, 30.0], "elements": "Si O O Si O O O O O O O O O O Si O O O O Si O Si O Si O O O Si O O Si O Si Si O O O O O Si O O Si Si Si Si Si O O O O O O Si Si O O O Si Si Si Si O O O O O O Si Si O O O O Hf O O Hf Hf O O Hf O O O O O Hf Hf O O Hf Hf O O Hf O O O O O Hf O O O Hf Hf Hf O O Hf O O O Hf O O O O O O O O Hf O Hf Hf Hf Hf O O O O O O O O Hf Hf Hf Hf O O O O O Nb O Eu O O Nb O O O O O Nb Eu O O O O Nb Eu Eu O O", "tags": "100111110011010010000000101011011001100100010100000110010011110011111001221221222221111112221121211121212221121212221122112211212111221212221111111111111111111111111111", "positions_angstrom": [[5.421, 5.142, 10.156], [6.033, 1.217, 6.521], [3.886, 8.082, 8.837], [2.971, 3.334, 11.215], [2.514, 0.51, 13.755], [3.476, 2.759, 12.617], [10.062, 0.596, 10.055], [6.758, 4.27, 10.555], [4.447, 2.524, 8.248], [1.002, 2.716, 5.485], [2.69, 5.888, 15.791], [8.006, 2.262, 11.754], [8.086, 0.843, 8.207], [1.652, 7.849, 10.05], [3.244, 1.565, 8.778], [6.092, 9.52, 8.054], [1.498, 3.976, 11.467], [9.304, 9.105, 8.256], [6.905, 5.936, 6.25], [1.547, 9.244, 6.088], [5.449, 5.414, 8.5], [9.769, 4.477, 8.717], [0.288, 3.91, 7.617], [2.596, 6.413, 6.211], [7.939, 10.003, 10.496], [10.462, 9.365, 5.809], [1.134, 9.052, 12.367], [6.982, 0.121, 7.224], [3.134, 5.914, 13.036], [4.043, 4.363, 10.543], [2.14, 1.703, 6.099], [8.52, 9.872, 13.03], [3.391, 7.267, 16.213], [4.805, 9.402, 9.024], [7.857, 9.764, 6.155], [8.952, 3.335, 9.506], [0.71, 6.416, 12.127], [8.753, 5.523, 8.027], [1.642, 5.239, 5.613], [3.84, 1.42, 13.456], [5.622, 3.816, 6.349], [9.032, 7.354, 6.192], [8.516, 5.862, 6.463], [6.352, 5.124, 15.654], [4.952, 2.414, 6.697], [1.132, 10.311, 13.382], [9.152, 8.893, 6.621], [4.192, 6.049, 6.192], [2.104, 0.169, 5.547], [2.278, 7.878, 5.506], [9.487, 4.816, 5.602], [2.794, 2.044, 10.232], [4.398, 7.184, 17.472], [5.515, 5.344, 6.864], [2.284, 7.912, 8.589], [5.328, 9.439, 10.537], [2.138, 6.531, 7.766], [2.01, 1.713, 7.735], [8.899, 10.338, 9.204], [0.671, 7.917, 11.316], [0.282, 5.018, 11.338], [8.187, 3.64, 10.913], [3.814, 0.082, 8.615], [1.738, 9.137, 7.692], [0.138, 5.35, 9.768], [7.802, 4.482, 15.248], [5.6, 6.398, 11.228], [4.733, 0.453, 12.501], [4.868, 9.415, 12.101], [0.465, 4.179, 6.027], [3.65, 2.209, 5.75], [8.349, 1.71, 14.979], [7.56, 10.892, 24.474], [2.312, 3.881, 24.491], [8.786, 6.568, 15.387], [2.313, 10.886, 24.479], [4.756, 7.378, 24.54], [0.42, 8.865, 16.559], [6.185, 3.881, 23.0], [10.0, 3.885, 24.537], [7.56, 3.889, 24.468], [0.94, 10.887, 23.008], [10.002, 7.388, 24.531], [9.925, 10.742, 16.773], [9.684, 8.083, 10.851], [8.875, 3.897, 20.127], [2.33, 8.454, 16.474], [1.47, 5.928, 14.248], [7.678, 5.628, 20.457], [2.312, 7.388, 24.49], [4.756, 3.876, 24.535], [0.942, 3.888, 23.016], [2.25, 5.757, 20.415], [4.413, 7.773, 15.004], [10.325, 5.636, 22.722], [8.692, 10.292, 15.043], [2.348, 9.134, 22.528], [9.047, 0.894, 19.869], [6.309, 11.164, 20.793], [4.236, 2.373, 19.569], [7.597, 9.136, 22.523], [5.07, 7.137, 19.417], [10.323, 9.137, 22.716], [6.358, 7.149, 20.927], [2.352, 5.639, 22.535], [8.855, 9.136, 24.105], [3.604, 2.129, 24.113], [5.407, 3.919, 18.88], [9.655, 5.276, 16.842], [7.598, 5.644, 22.519], [2.437, 2.042, 20.385], [4.755, 10.879, 24.538], [9.177, 6.293, 19.361], [10.001, 10.886, 24.531], [8.851, 2.136, 24.102], [7.595, 2.137, 22.516], [8.394, 6.902, 13.558], [3.309, 7.646, 20.134], [10.324, 2.14, 22.718], [5.069, 2.13, 22.716], [1.645, 1.905, 18.653], [6.853, 6.595, 16.197], [5.074, 5.632, 22.725], [3.604, 9.128, 24.113], [6.381, 3.906, 20.784], [1.87, 9.091, 20.334], [8.852, 5.636, 24.105], [7.73, 2.164, 20.398], [6.186, 10.882, 23.005], [1.514, 3.848, 20.856], [6.796, 10.23, 15.392], [0.785, 9.388, 18.582], [2.348, 2.141, 22.528], [5.072, 9.13, 22.722], [1.285, 5.42, 18.708], [7.562, 7.388, 24.484], [9.867, 2.859, 17.874], [0.943, 7.387, 23.013], [6.191, 7.382, 23.01], [3.607, 5.63, 24.118], [10.485, 0.893, 18.587], [3.469, 10.442, 19.973], [1.123, 10.947, 20.858], [0.999, 7.353, 20.915], [4.59, 1.854, 14.755], [9.26, 4.555, 11.765], [9.047, 0.669, 11.752], [6.638, 2.227, 18.627], [6.046, 8.678, 16.642], [0.371, 9.833, 14.726], [0.46, 4.36, 14.27], [10.046, 4.742, 18.618], [10.678, 0.988, 12.724], [8.799, 8.469, 16.203], [5.111, 10.914, 17.354], [0.278, 7.17, 15.255], [5.554, 5.437, 14.258], [4.701, 6.831, 13.168], [9.7, 3.255, 15.669], [5.768, 9.006, 18.927], [6.475, 5.657, 18.842], [5.616, 4.135, 16.745], [5.998, 8.572, 12.928], [5.158, 10.908, 19.24], [7.739, 7.819, 11.742], [6.247, 1.855, 16.054], [4.028, 5.221, 19.636], [3.655, 8.384, 12.34]]}, "run_times": ["melt and quench of 2 cells with the learned potential PET-MAD, 64 runs (168 atoms): 2,501 to 6,194 s each on 4 vCPUs (AMD EPYC, Intel Xeon).", "r²SCAN relaxation in VASP, 128 runs (168 atoms): 1,434 to 18,487 s each on 16 vCPUs (AMD EPYC, Intel Xeon).", "HSE06 single point in VASP, 4 runs (168 atoms): 1,682 to 2,807 s each on 16 vCPUs (AMD EPYC, Intel Xeon)."]}